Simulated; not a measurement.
{"series": "Responses to fields and strains: AlN with 6 X on cation sites and 6 Sn on cation sites, in a cell of 48 formula units, stress-free", "what_changes": "the element X", "about": "These values are gathered from the members' own records, and the series may have further members that aren't given here. A pair of members is compared in the methods that have both. The methods disagree on it if two put it in opposite orders, each by more than any stated margin, and it's otherwise too close to tell if one is within that margin. Signs are counted likewise. A percentage is null where the mean size is within the margin. Agreement between methods doesn't show that they're right.", "quantities": [{"quantity": "the wurtzite phase's static permittivity along c", "methods_and_checks": ["DFT, for one domain at 0 K, from structures that the learned potential PET-MAD proposed. Each functional has its own relaxations. Against measurements, the static permittivity of stress-free cells in r²SCAN+rVV10 had errors of −35 to +15% (9 values) in AlN and its alloys."], "members": [{"member": "Be", "r²SCAN+rVV10": 10.69, "r²SCAN": 10.73, "PBEsol": 11.4, "LDA": 11.07, "HSE06": 10.55}, {"member": "Mg", "r²SCAN+rVV10": 10.16, "r²SCAN": 10.18, "PBEsol": 10.93, "LDA": 10.62, "HSE06": 10.02}, {"member": "Ca", "r²SCAN+rVV10": 10.55, "r²SCAN": 10.59, "PBEsol": 11.35, "LDA": 11.04, "HSE06": 10.36}, {"member": "Sr", "r²SCAN+rVV10": 10.69, "r²SCAN": 10.75, "PBEsol": 11.54, "LDA": 11.21, "HSE06": 10.55}, {"member": "Zn", "r²SCAN+rVV10": 10.56, "r²SCAN": 10.61, "PBEsol": 11.36, "LDA": 11.0, "HSE06": 10.38}], "agreement": {"margin": 0.05, "all methods": {"on_each_member's_sign": {"agree": 5, "disagree": 0}, "on_each_pair's_order": {"agree": 6, "disagree": 0, "too_close_to_tell": 4}}, "r²SCAN against r²SCAN+rVV10": {"on_each_member's_sign": {"agree": 5, "disagree": 0}, "on_each_pair's_order": {"agree": 8, "disagree": 0, "too_close_to_tell": 2}, "mean_difference": 0.042, "mean_absolute_difference_as_percent_of_the_mean_size": 0.4, "mean_absolute_difference_in_changes_between_members_as_percent_of_their_mean_size": 7.5}, "PBEsol against r²SCAN+rVV10": {"on_each_member's_sign": {"agree": 5, "disagree": 0}, "on_each_pair's_order": {"agree": 6, "disagree": 0, "too_close_to_tell": 4}, "mean_difference": 0.786, "mean_absolute_difference_as_percent_of_the_mean_size": 7.5, "mean_absolute_difference_in_changes_between_members_as_percent_of_their_mean_size": 25.8}, "LDA against r²SCAN+rVV10": {"on_each_member's_sign": {"agree": 5, "disagree": 0}, "on_each_pair's_order": {"agree": 7, "disagree": 0, "too_close_to_tell": 3}, "mean_difference": 0.458, "mean_absolute_difference_as_percent_of_the_mean_size": 4.3, "mean_absolute_difference_in_changes_between_members_as_percent_of_their_mean_size": 27.5}, "HSE06 against r²SCAN+rVV10": {"on_each_member's_sign": {"agree": 5, "disagree": 0}, "on_each_pair's_order": {"agree": 8, "disagree": 0, "too_close_to_tell": 2}, "mean_difference": -0.158, "mean_absolute_difference_as_percent_of_the_mean_size": 1.5, "mean_absolute_difference_in_changes_between_members_as_percent_of_their_mean_size": 11.7}}}, {"quantity": "the wurtzite phase's e33, in C/m²", "methods_and_checks": ["DFT, for one domain at 0 K, from structures that the learned potential PET-MAD proposed. Each functional has its own relaxations. Against measurements, the constants e of stress-free cells in r²SCAN+rVV10 had errors of −13 to +24% (14 values) in AlN and its alloys."], "members": [{"member": "Be", "r²SCAN+rVV10": 1.55, "r²SCAN": 1.49, "PBEsol": 1.61, "LDA": 1.69, "HSE06": 1.55}, {"member": "Mg", "r²SCAN+rVV10": 1.63, "r²SCAN": 1.57, "PBEsol": 1.66, "LDA": 1.74, "HSE06": 1.61}, {"member": "Ca", "r²SCAN+rVV10": 1.52, "r²SCAN": 1.46, "PBEsol": 1.57, "LDA": 1.64, "HSE06": 1.49}, {"member": "Sr", "r²SCAN+rVV10": 1.11, "r²SCAN": 1.06, "PBEsol": 1.18, "LDA": 1.25, "HSE06": 1.1}, {"member": "Zn", "r²SCAN+rVV10": 1.46, "r²SCAN": 1.39, "PBEsol": 1.49, "LDA": 1.56, "HSE06": 1.44}], "agreement": {"margin": 0.015, "all methods": {"on_each_member's_sign": {"agree": 5, "disagree": 0}, "on_each_pair's_order": {"agree": 10, "disagree": 0}}, "r²SCAN against r²SCAN+rVV10": {"on_each_member's_sign": {"agree": 5, "disagree": 0}, "on_each_pair's_order": {"agree": 10, "disagree": 0}, "mean_difference": -0.06, "mean_absolute_difference_as_percent_of_the_mean_size": 4.1, "mean_absolute_difference_in_changes_between_members_as_percent_of_their_mean_size": 3.5}, "PBEsol against r²SCAN+rVV10": {"on_each_member's_sign": {"agree": 5, "disagree": 0}, "on_each_pair's_order": {"agree": 10, "disagree": 0}, "mean_difference": 0.048, "mean_absolute_difference_as_percent_of_the_mean_size": 3.3, "mean_absolute_difference_in_changes_between_members_as_percent_of_their_mean_size": 9.7}, "LDA against r²SCAN+rVV10": {"on_each_member's_sign": {"agree": 5, "disagree": 0}, "on_each_pair's_order": {"agree": 10, "disagree": 0}, "mean_difference": 0.122, "mean_absolute_difference_as_percent_of_the_mean_size": 8.4, "mean_absolute_difference_in_changes_between_members_as_percent_of_their_mean_size": 9.7}, "HSE06 against r²SCAN+rVV10": {"on_each_member's_sign": {"agree": 5, "disagree": 0}, "on_each_pair's_order": {"agree": 10, "disagree": 0}, "mean_difference": -0.016, "mean_absolute_difference_as_percent_of_the_mean_size": 1.1, "mean_absolute_difference_in_changes_between_members_as_percent_of_their_mean_size": 6.2}}}, {"quantity": "the wurtzite phase's d33 with its plane clamped, in pm/V", "methods_and_checks": ["DFT, for one domain at 0 K, from structures that the learned potential PET-MAD proposed. Each functional has its own relaxations. Against measurements, the constants d of stress-free cells in r²SCAN+rVV10 had errors of −22 to +28% (9 values) in AlN and its alloys."], "members": [{"member": "Be", "r²SCAN+rVV10": 4.5, "r²SCAN": 4.34, "PBEsol": 5.01, "LDA": 5.0, "HSE06": 4.52}, {"member": "Mg", "r²SCAN+rVV10": 5.14, "r²SCAN": 4.96, "PBEsol": 5.66, "LDA": 5.64, "HSE06": 5.09}, {"member": "Ca", "r²SCAN+rVV10": 5.3, "r²SCAN": 5.11, "PBEsol": 5.9, "LDA": 5.91, "HSE06": 5.2}, {"member": "Sr", "r²SCAN+rVV10": 3.83, "r²SCAN": 3.66, "PBEsol": 4.38, "LDA": 4.37, "HSE06": 3.81}, {"member": "Zn", "r²SCAN+rVV10": 4.24, "r²SCAN": 4.08, "PBEsol": 4.64, "LDA": 4.6, "HSE06": 4.22}], "agreement": {"margin": 0.05, "all methods": {"on_each_member's_sign": {"agree": 5, "disagree": 0}, "on_each_pair's_order": {"agree": 10, "disagree": 0}}, "r²SCAN against r²SCAN+rVV10": {"on_each_member's_sign": {"agree": 5, "disagree": 0}, "on_each_pair's_order": {"agree": 10, "disagree": 0}, "mean_difference": -0.172, "mean_absolute_difference_as_percent_of_the_mean_size": 3.7, "mean_absolute_difference_in_changes_between_members_as_percent_of_their_mean_size": 2.1}, "PBEsol against r²SCAN+rVV10": {"on_each_member's_sign": {"agree": 5, "disagree": 0}, "on_each_pair's_order": {"agree": 10, "disagree": 0}, "mean_difference": 0.516, "mean_absolute_difference_as_percent_of_the_mean_size": 11.2, "mean_absolute_difference_in_changes_between_members_as_percent_of_their_mean_size": 11.5}, "LDA against r²SCAN+rVV10": {"on_each_member's_sign": {"agree": 5, "disagree": 0}, "on_each_pair's_order": {"agree": 10, "disagree": 0}, "mean_difference": 0.502, "mean_absolute_difference_as_percent_of_the_mean_size": 10.9, "mean_absolute_difference_in_changes_between_members_as_percent_of_their_mean_size": 14.1}, "HSE06 against r²SCAN+rVV10": {"on_each_member's_sign": {"agree": 5, "disagree": 0}, "on_each_pair's_order": {"agree": 10, "disagree": 0}, "mean_difference": -0.034, "mean_absolute_difference_as_percent_of_the_mean_size": 0.9, "mean_absolute_difference_in_changes_between_members_as_percent_of_their_mean_size": 7.0}}}, {"quantity": "the wurtzite phase's thickness coupling kt², in %", "methods_and_checks": ["DFT, for one domain at 0 K, from structures that the learned potential PET-MAD proposed. Each functional has its own relaxations. Against measurements, the coupling of stress-free cells in r²SCAN+rVV10 had errors of −4 to +94% (7 values) in AlN and its alloys."], "members": [{"member": "Be", "r²SCAN+rVV10": 6.9, "r²SCAN": 6.4, "PBEsol": 7.4, "LDA": 8.0, "HSE06": 7.0}, {"member": "Mg", "r²SCAN+rVV10": 8.5, "r²SCAN": 7.9, "PBEsol": 8.9, "LDA": 9.5, "HSE06": 8.5}, {"member": "Ca", "r²SCAN+rVV10": 7.9, "r²SCAN": 7.4, "PBEsol": 8.4, "LDA": 9.0, "HSE06": 7.8}, {"member": "Sr", "r²SCAN+rVV10": 4.3, "r²SCAN": 3.9, "PBEsol": 4.8, "LDA": 5.2, "HSE06": 4.3}, {"member": "Zn", "r²SCAN+rVV10": 6.2, "r²SCAN": 5.7, "PBEsol": 6.4, "LDA": 6.9, "HSE06": 6.2}], "agreement": {"margin": 0.15, "all methods": {"on_each_member's_sign": {"agree": 5, "disagree": 0}, "on_each_pair's_order": {"agree": 10, "disagree": 0}}, "r²SCAN against r²SCAN+rVV10": {"on_each_member's_sign": {"agree": 5, "disagree": 0}, "on_each_pair's_order": {"agree": 10, "disagree": 0}, "mean_difference": -0.5, "mean_absolute_difference_as_percent_of_the_mean_size": 7.4, "mean_absolute_difference_in_changes_between_members_as_percent_of_their_mean_size": 4.0}, "PBEsol against r²SCAN+rVV10": {"on_each_member's_sign": {"agree": 5, "disagree": 0}, "on_each_pair's_order": {"agree": 10, "disagree": 0}, "mean_difference": 0.42, "mean_absolute_difference_as_percent_of_the_mean_size": 6.2, "mean_absolute_difference_in_changes_between_members_as_percent_of_their_mean_size": 6.9}, "LDA against r²SCAN+rVV10": {"on_each_member's_sign": {"agree": 5, "disagree": 0}, "on_each_pair's_order": {"agree": 10, "disagree": 0}, "mean_difference": 0.96, "mean_absolute_difference_as_percent_of_the_mean_size": 14.2, "mean_absolute_difference_in_changes_between_members_as_percent_of_their_mean_size": 9.9}, "HSE06 against r²SCAN+rVV10": {"on_each_member's_sign": {"agree": 5, "disagree": 0}, "on_each_pair's_order": {"agree": 10, "disagree": 0}, "mean_difference": 0.0, "mean_absolute_difference_as_percent_of_the_mean_size": 0.6, "mean_absolute_difference_in_changes_between_members_as_percent_of_their_mean_size": 4.0}}}, {"quantity": "the wurtzite phase's C33, in GPa", "methods_and_checks": ["DFT, for one domain at 0 K, from structures that the learned potential PET-MAD proposed. Each functional has its own relaxations. Against measurements, the stiffness of stress-free cells in r²SCAN+rVV10 had errors of −16 to +14% (19 values) in AlN and its alloys."], "members": [{"member": "Be", "r²SCAN+rVV10": 344.0, "r²SCAN": 342.0, "PBEsol": 322.0, "LDA": 338.0, "HSE06": 343.0}, {"member": "Mg", "r²SCAN+rVV10": 317.0, "r²SCAN": 316.0, "PBEsol": 294.0, "LDA": 309.0, "HSE06": 317.0}, {"member": "Ca", "r²SCAN+rVV10": 286.0, "r²SCAN": 285.0, "PBEsol": 266.0, "LDA": 278.0, "HSE06": 286.0}, {"member": "Sr", "r²SCAN+rVV10": 290.0, "r²SCAN": 288.0, "PBEsol": 271.0, "LDA": 285.0, "HSE06": 289.0}, {"member": "Zn", "r²SCAN+rVV10": 344.0, "r²SCAN": 342.0, "PBEsol": 322.0, "LDA": 339.0, "HSE06": 341.0}], "agreement": {"margin": 1.5, "all methods": {"on_each_member's_sign": {"agree": 5, "disagree": 0}, "on_each_pair's_order": {"agree": 9, "disagree": 0, "too_close_to_tell": 1}}, "r²SCAN against r²SCAN+rVV10": {"on_each_member's_sign": {"agree": 5, "disagree": 0}, "on_each_pair's_order": {"agree": 9, "disagree": 0, "too_close_to_tell": 1}, "mean_difference": -1.6, "mean_absolute_difference_as_percent_of_the_mean_size": 0.5, "mean_absolute_difference_in_changes_between_members_as_percent_of_their_mean_size": 1.8}, "PBEsol against r²SCAN+rVV10": {"on_each_member's_sign": {"agree": 5, "disagree": 0}, "on_each_pair's_order": {"agree": 9, "disagree": 0, "too_close_to_tell": 1}, "mean_difference": -21.2, "mean_absolute_difference_as_percent_of_the_mean_size": 6.7, "mean_absolute_difference_in_changes_between_members_as_percent_of_their_mean_size": 5.9}, "LDA against r²SCAN+rVV10": {"on_each_member's_sign": {"agree": 5, "disagree": 0}, "on_each_pair's_order": {"agree": 9, "disagree": 0, "too_close_to_tell": 1}, "mean_difference": -6.4, "mean_absolute_difference_as_percent_of_the_mean_size": 2.0, "mean_absolute_difference_in_changes_between_members_as_percent_of_their_mean_size": 5.3}, "HSE06 against r²SCAN+rVV10": {"on_each_member's_sign": {"agree": 5, "disagree": 0}, "on_each_pair's_order": {"agree": 9, "disagree": 0, "too_close_to_tell": 1}, "mean_difference": -1.0, "mean_absolute_difference_as_percent_of_the_mean_size": 0.3, "mean_absolute_difference_in_changes_between_members_as_percent_of_their_mean_size": 4.1}}}]}